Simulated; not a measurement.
{"formula": "Ni", "space_group": "Fm-3m", "property": "sound speeds, the Debye temperature, and rough estimates of the thermal conductivity", "method": {"name": "Christoffel's equation for sound, starting from the crystal as relaxed in optB86b-vdW", "program": "VASP 6.6.1", "run_in": "optB86b-vdW", "by_quantity": ["Debye temperature, longitudinal speed of sound, transverse speed of sound: optB86b-vdW, from the elastic constants"], "in_general": "The elastic constants, from strained cells in the ground state's own method, give the speeds and the Debye temperature. Cahill's model gives the conductivity of a glass, and Slack's formula a rough one for the crystal, with no scattering calculated and the anharmonicity guessed from Poisson's ratio. In our test on 51 measured crystals, with r²SCAN's elastic constants, Slack's was typically off by a factor of 2.6, either way. The ground state's own program gives the stresses. Our own scripts fit the elastic constants to them, and apply the published formulas."}, "values": {"longitudinal_sound_speed_of_a_polycrystal_in_km/s": 6.17, "shear_sound_speed_of_a_polycrystal_in_km/s": 3.31, "Debye_mean_of_the_sound_speeds_in_km/s": 3.66, "highest_sound_speed_in_any_direction_in_km/s": 6.59, "lowest_sound_speed_in_any_direction_in_km/s": 2.62, "acoustic_impedance_of_a_polycrystal_in_MRayl": 56.6, "Debye_temperature_from_the_elastic_constants_in_K": 496, "least_lattice_thermal_conductivity_at_300_K_by_Cahill's_model_in_W/(m_K)": 1.23, "lattice_thermal_conductivity_at_300_K_by_Slack's_formula_in_W/(m_K)": null}, "structure": {"cell": {"a": 3.49}, "sites": [["Ni", "4a", 0, 0, 0]], "relaxed_in": "optB86b-vdW", "starting_structure": "a measured one from the Crystallography Open Database"}, "notes_on_the_results": {"notes": ["Sound, from the elastic constants by VASP's optB86b-vdW: in a polycrystal 6.17 km/s lengthwise and 3.31 in shear, from a bulk modulus of 214 GPa, a shear modulus of 101 GPa and a density of 9.17 g/cm³. Its acoustic impedance is 56.6 MRayl.", "The three waves' speeds in km/s are 5.71, 3.88 and 3.88 along a. Over all directions they range from 2.62 to 6.59.", "Debye temperature: 496 K, from a mean speed of 3.66 km/s, which is over the single crystal's directions and weights the slowest waves most.", "Cahill's model gives 1.23 W/(m K) at 300 K for the conductivity that its lattice would have as a glass, which is roughly the least that it could have.", "In optB86b-vdW it is a metal, whose electrons carry and scatter heat, so Slack's estimate is left out."]}, "run_times": {"this_calculation": ["The learned potential PET-OMat, finite-difference Hessian to precondition DFT's relaxation, 3 runs (1 atom): 1 s each on 4 vCPUs (Intel Xeon), summing to 3 s.", "VASP, optB86b-vdW relaxation in a fixed cell for the elastic constants, 3 runs (1 atom, 33×33×33 k-mesh, spin-polarised, 1 step): 46 s to 3.8 min each on 16 vCPUs (AMD EPYC), summing to 8.3 min.", "Together these used 2.2 vCPU-hours."]}}